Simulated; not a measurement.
{"material": "TaB₂ on AlAs(110)", "family": "semiconductors under one contact", "design": {"semiconductor": "AlAs", "face": "(110)", "contact": "TaB2"}, "name": "TaB₂ on AlAs(110)", "semiconductor": "AlAs", "semiconductor_face": "(110)", "contact": "TaB2", "contact_structure": "AlB₂ type", "contact_space_group": "P6/mmm", "spin": "none, so any magnetic order is left out", "terminating_element": null, "segregated_element": null, "method": "Periodic cells of alternating semiconductor and contact, each with two interfaces and its own orientation of the contact, which takes the strain. The learned potential PET-MAD chose each cell's endings and arrangement. Our DFT code then relaxed all but the semiconductor's middle in r²SCAN (PAW, 480 eV). A barrier joins r²SCAN's Fermi level to the bulk's HSE06 band edges through the electrostatic potential in that middle, with spin–orbit coupling in the valence edge. It and the interface energy are means of the cell's two interfaces. The interface energy is against the bulk semiconductor and the strained contact, whose strain energy is the learned potential's, at the chemical potentials given, and against the pure element for any added atoms. A relaxation has settled once its forces are under 0.12 eV/Å and the next step promises under 0.03 eV, or once they are under 0.35 eV/Å and two steps have gained under 0.03 eV.", "check_against_measurements": {"summary": "The calculated electron barriers were compared with 84 published values, for cleanly laid metals and a few silicides on 16 semiconductors, and their difference between two semiconductors under one contact was 0.42 eV off (root mean square), or 0.38 eV without two partly finished cases. Diamond, SiC, GaN and ZnO were then set aside, as their barriers had been 0.6 to 1.2 eV off in separate checks of changing the contact, and on the other eleven it was 0.30 eV off, against 0.58 eV for predicting none, with barriers that were 0.16 eV too low on average, and nearly 0.4 eV on ZnS, ZnTe and CdTe. The difference between two contacts on one III–V crystal was worse than predicting none, and so was that between two nitrides or other such compounds on Si or Ge. On Ge, counting a later comparison, six of the seven contacts that were calculated under 0.35 eV measure 0.49 to 0.60. The ordered alloys, InAs, GaSb, AlSb, AlP, BP, BAs, BeTe, CdSe, the polar faces of CdS, compound contacts on any of these but Si and Ge, hole barriers, interface energies and the effect of changing the face are unchecked.", "properties": {"electron barrier": {"bar": "missed, with an error in a change of 0.42 eV, against a bar of 0.40 and 1.50 for predicting no change, once two partly finished cases are counted", "least_change_taken_as_resolved": "0.45 eV"}}, "failed": {"a barrier's change between two contacts on one III–V crystal": "an error in a change of 0.22 eV, against a bar of 0.40 and 0.17 for predicting no change", "a barrier's change between two nitrides or other such compounds on Si or Ge": "an error in a change of 0.36 eV, against a bar of 0.40 and 0.26 for predicting no change"}}, "notes": ["arsenic's chemical potential is against its layers as r²SCAN relaxed them, which lie much further apart than in grey arsenic", "every interface is clean and at 0 K; the search lets the outer 3 to 4 Å of each crystal mix, which for a reactive metal can take up most or all of the contact, as that may be only 11 Å thick", "the search is short and can miss the lowest arrangement, and the barriers have no image lowering or band bending", "the k-mesh is shifted to leave out the zone's centre, so states at a band's very edge aren't sampled; a negative barrier means that the Fermi level lies in the band, and its size is rough", "VASP supplied the band edges' small steps from the k-mesh to the true extrema, and the spin–orbit shift"], "caution": "Some of these results are doubtful; see the notes after them.", "electron_barrier_eV": 0.43, "hole_barrier_eV": 1.56, "hse06_band_gap_eV": 1.99, "interface_energy_J_per_m2": 1.43, "values_are": "means over the cells", "cells_without_a_result": 0, "barrier_standard_error_eV": 0.21, "barrier_standard_error_is": "from these cells' scatter", "chemical_potentials_against_the_elements_eV": {"Al": -0.63, "As": -0.63, "Ta": -1.02, "B": -0.51}, "cells": [{"contact_face": "(10-10)", "contact_strains_percent": [-0.0, -0.9], "area_angstrom2": 91.1, "formula": "Al52As53B90Ta54", "electron_barrier_eV": 0.64, "hole_barrier_eV": 1.35, "interface_energy_J_per_m2": 1.37, "rough_electron_barriers_at_the_semiconductors_upper_and_lower_faces_from_the_field_in_its_middle_eV": [0.81, 0.47], "k_mesh": [4, 4, 1], "largest_force_eV_per_angstrom": 0.037, "relaxation_settled": true, "thickest_mixed_layer_angstrom": 0.0, "contact_atoms": 144, "contact_atoms_over_3.6_angstrom_from_the_semiconductors": 108, "structure_from_the_learned_potential": {"lattice_angstrom": [[8.028, 5.676, 0.0], [-8.028, 5.676, 0.0], [-1.279, -3.84, 41.605]], "species": ["Ta", "Ta", "Ta", "Ta", "Ta", "Ta", "Ta", "Ta", "Ta", "B", "B", "B", "B", "B", "B", "B", "B", "B", "B", "B", "B", "B", "B", "B", "B", "B", "B", "Ta", "Ta", "Ta", "Ta", "Ta", "Ta", "Ta", "Ta", "Ta", "Al", "Al", "Al", "Al", "As", "As", "As", "Al", "As", "As", "As", "As", "Al", "As", "Al", "Al", "Al", "Al", "Al", "Al", "Al", "As", "As", "As", "As", "Al", "As", "Al", "As", "Al", "As", "Al", "As", "Al", "As", "Al", "As", "Al", "As", "Al", "As", "Al", "As", "Al", "As", "Al", "As", "Al", "As", "Al", "As", "Al", "As", "Al", "As", "Al", "As", "Al", "As", "Al", "As", "Al", "As", "Al", "As", "Al", "As", "Al", "As", "Al", "As", "Al", "As", "Al", "As", "Al", "As", "Al", "As", "Al", "As", "As", "As", "As", "As", "Al", "Al", "Al", "Al", "Al", "Al", "Al", "As", "As", "Al", "As", "As", "As", "Al", "As", "As", "As", "Al", "Al", "As", "Ta", "Ta", "Ta", "Ta", "Ta", "Ta", "Ta", "Ta", "Ta", "B", "B", "B", "B", "B", "B", "B", "B", "B", "B", "B", "B", "B", "B", "B", "B", "B", "B", "Ta", "Ta", "Ta", "Ta", "Ta", "Ta", "Ta", "Ta", "Ta", "B", "B", "B", "B", "B", "B", "B", "B", "B", "B", "B", "B", "B", "B", "B", "B", "B", "B", "Ta", "Ta", "Ta", "Ta", "Ta", "Ta", "Ta", "Ta", "Ta", "B", "B", "B", "B", "B", "B", "B", "B", "B", "B", "B", "B", "B", "B", "B", "B", "B", "B", "Ta", "Ta", "Ta", "Ta", "Ta", "Ta", "Ta", "Ta", "Ta", "B", "B", "B", "B", "B", "B", "B", "B", "B", "B", "B", "B", "B", "B", "B", "B", "B", "B"], "cartesian_positions_angstrom": [[1.412, 5.638, -16.825], [-1.272, 3.758, -16.813], [4.092, 7.54, -16.81], [-5.729, 4.393, -16.788], [5.881, 5.008, -16.787], [3.193, 3.108, -16.787], [-3.045, 6.28, -16.776], [-0.383, 8.172, -16.772], [0.532, 1.222, -16.759], [3.624, 5.313, -15.908], [0.984, 3.435, -15.892], [1.853, 7.852, -15.887], [-0.833, 5.966, -15.882], [-3.491, 4.066, -15.861], [-2.6, 8.469, -15.861], [-1.709, 1.55, -15.859], [-5.272, 6.597, -15.846], [0.067, 10.377, -15.832], [0.081, 4.704, -15.075], [4.527, 4.052, -15.045], [-4.382, 5.328, -15.015], [2.742, 6.578, -14.971], [-2.607, 2.813, -14.943], [0.961, 9.104, -14.935], [7.21, 5.977, -14.905], [1.864, 2.177, -14.908], [-1.703, 7.226, -14.899], [4.932, 6.246, -14.223], [0.535, 6.853, -14.203], [-0.372, 2.584, -14.182], [3.199, 8.778, -14.171], [2.301, 4.392, -14.177], [-2.126, 5.001, -14.139], [-3.932, 7.544, -14.119], [-6.586, 5.606, -14.098], [-1.308, 9.474, -14.088], [7.039, 6.297, -12.547], [-2.683, 2.642, -12.495], [-1.559, 7.269, -12.488], [1.779, 2.171, -12.466], [-4.295, 5.184, -12.45], [0.174, 4.764, -12.396], [4.345, 4.334, -12.352], [1.568, 8.036, -12.024], [0.259, 10.078, -11.897], [5.935, 7.234, -10.112], [-1.952, 7.022, -10.051], [-6.043, 7.268, -10.029], [4.099, 5.574, -10.099], [2.053, 6.956, -9.928], [-4.079, 5.786, -10.012], [0.021, 5.576, -9.981], [0.002, 11.516, -9.879], [-1.983, 8.494, -8.051], [2.014, 8.503, -8.019], [-2.04, 2.853, -8.007], [2.032, 2.889, -7.982], [-4.044, 4.275, -8.076], [4.062, 4.249, -8.043], [-0.0, 9.933, -8.022], [-0.01, 4.207, -7.992], [-4.014, 5.676, -6.021], [2.007, 7.095, -6.021], [0.0, 0.0, -6.021], [-2.007, 7.095, -6.021], [0.0, 5.676, -6.021], [-2.007, 1.419, -6.021], [4.014, 5.676, -6.021], [2.007, 1.419, -6.021], [-2.007, 8.514, -4.014], [-4.014, 4.257, -4.014], [2.007, 2.838, -4.014], [0.0, 9.934, -4.014], [2.007, 8.514, -4.014], [0.0, 4.257, -4.014], [-2.007, 2.838, -4.014], [4.014, 4.257, -4.014], [0.0, 0.0, -2.007], [-2.007, 7.095, -2.007], [4.014, 5.676, -2.007], [2.007, 1.419, -2.007], [-4.014, 5.676, -2.007], [2.007, 7.095, -2.007], [0.0, 5.676, -2.007], [-2.007, 1.419, -2.007], [2.007, 2.838, 0.0], [0.0, 9.934, 0.0], [-2.007, 2.838, 0.0], [4.014, 4.257, 0.0], [-2.007, 8.514, 0.0], [-4.014, 4.257, 0.0], [2.007, 8.514, 0.0], [0.0, 4.257, 0.0], [4.014, 5.676, 2.007], [2.007, 1.419, 2.007], [0.0, 5.676, 2.007], [-2.007, 1.419, 2.007], [0.0, 0.0, 2.007], [-2.007, 7.095, 2.007], [-4.014, 5.676, 2.007], [2.007, 7.095, 2.007], [-2.007, 2.838, 4.014], [4.014, 4.257, 4.014], [2.007, 8.514, 4.014], [0.0, 4.257, 4.014], [2.007, 2.838, 4.014], [0.0, 9.934, 4.014], [-2.007, 8.514, 4.014], [-4.014, 4.257, 4.014], [0.0, 5.676, 6.021], [-2.007, 1.419, 6.021], [-4.014, 5.676, 6.021], [2.007, 7.095, 6.021], [4.014, 5.676, 6.021], [2.007, 1.419, 6.021], [0.0, 0.0, 6.021], [-2.007, 7.095, 6.021], [-4.037, 4.201, 7.978], [4.022, 4.273, 8.042], [0.036, 4.246, 8.043], [-0.042, 9.952, 8.057], [-1.994, 2.891, 7.977], [1.946, 8.523, 8.02], [-2.011, 8.496, 8.035], [2.045, 2.834, 8.047], [3.958, 5.853, 9.938], [-3.95, 5.581, 9.958], [-0.071, 11.467, 9.983], [-1.956, 6.998, 9.987], [5.987, 7.247, 10.003], [0.094, 5.58, 10.099], [-5.952, 6.992, 10.025], [1.923, 7.192, 10.063], [4.172, 4.589, 11.961], [-2.642, 8.214, 12.013], [0.467, 4.265, 12.346], [-3.743, 4.69, 12.36], [-0.326, 10.955, 12.454], [-2.173, 2.106, 12.433], [-5.515, 7.225, 12.439], [1.507, 8.141, 12.533], [2.773, 3.761, 14.061], [-6.103, 4.913, 14.063], [5.472, 5.561, 14.078], [0.148, 1.84, 14.09], [-0.734, 8.756, 14.111], [3.68, 8.162, 14.121], [-1.641, 4.336, 14.143], [-3.406, 6.8, 14.158], [1.006, 6.19, 14.178], [-5.654, 7.17, 14.841], [-2.098, 2.119, 14.845], [-2.99, 9.052, 14.896], [3.245, 5.924, 14.902], [-1.193, 6.533, 14.91], [-0.315, 10.953, 14.971], [1.463, 8.426, 14.981], [-3.882, 4.628, 15.009], [0.578, 4.001, 15.012], [6.824, 6.546, 15.797], [4.138, 4.64, 15.812], [-4.791, 5.897, 15.816], [1.481, 2.737, 15.823], [-2.979, 3.368, 15.83], [-2.087, 7.803, 15.828], [0.578, 9.692, 15.827], [2.363, 7.166, 15.842], [-0.321, 5.265, 15.86], [-6.993, 6.22, 16.716], [-4.334, 8.11, 16.722], [4.608, 6.852, 16.724], [-1.652, 10.011, 16.733], [-0.759, 3.053, 16.745], [1.917, 4.951, 16.754], [0.142, 7.481, 16.757], [2.808, 9.372, 16.756], [-2.541, 5.578, 16.77], [-0.316, 5.271, 17.659], [-2.988, 3.372, 17.651], [2.369, 7.162, 17.649], [-2.097, 7.797, 17.638], [-4.778, 5.905, 17.644], [0.578, 9.688, 17.648], [4.146, 4.641, 17.634], [1.471, 2.741, 17.644], [6.825, 6.536, 17.637], [-1.205, 6.536, 18.552], [-3.882, 4.64, 18.546], [1.47, 8.424, 18.549], [-2.994, 9.055, 18.535], [-5.664, 7.163, 18.542], [-0.311, 10.952, 18.535], [3.262, 5.904, 18.54], [0.577, 4.005, 18.544], [-2.098, 2.113, 18.546], [-3.433, 6.851, 19.435], [-6.109, 4.959, 19.435], [-0.761, 8.744, 19.436], [2.812, 3.696, 19.432], [0.136, 1.801, 19.435], [5.487, 5.586, 19.43], [1.028, 6.218, 19.439], [-1.65, 4.325, 19.439], [3.703, 8.111, 19.437], [-1.206, 6.534, 20.338], [-3.881, 4.642, 20.336], [1.469, 8.424, 20.336], [-2.99, 9.055, 20.33], [-5.663, 7.164, 20.334], [-0.314, 10.947, 20.331], [3.255, 5.902, 20.333], [0.579, 4.01, 20.334], [-2.098, 2.117, 20.335], [-2.096, 7.795, 21.23], [-4.772, 5.902, 21.227], [0.577, 9.684, 21.225], [4.146, 4.64, 21.224], [1.472, 2.75, 21.224], [6.821, 6.531, 21.224], [2.362, 7.163, 21.229], [-0.314, 5.272, 21.23], [-2.99, 3.38, 21.227], [-4.32, 8.11, 22.12], [-7.001, 6.215, 22.117], [-1.651, 10.0, 22.119], [1.917, 4.961, 22.121], [-0.758, 3.067, 22.119], [4.592, 6.85, 22.12], [0.134, 7.478, 22.127], [-2.54, 5.59, 22.125], [2.81, 9.371, 22.121], [-2.09, 7.796, 23.026], [-4.772, 5.899, 23.02], [0.575, 9.68, 23.016], [4.145, 4.639, 23.014], [1.473, 2.752, 23.009], [6.819, 6.532, 23.011], [2.363, 7.166, 23.025], [-0.32, 5.273, 23.026], [-2.99, 3.382, 23.016], [-2.983, 9.055, 23.923], [-5.666, 7.162, 23.902], [-0.315, 10.939, 23.905], [3.252, 5.902, 23.915], [0.576, 4.013, 23.916], [-2.103, 2.124, 23.908], [1.47, 8.427, 23.922], [-1.206, 6.534, 23.933], [-3.882, 4.636, 23.919]]}, "structure_relaxed_in_r2scan": {"lattice_angstrom": [[8.028, 5.676, 0.0], [-8.028, 5.676, 0.0], [-1.276, -3.839, 41.622]], "species": ["Ta", "Ta", "Ta", "Ta", "Ta", "Ta", "Ta", "Ta", "Ta", "B", "B", "B", "B", "B", "B", "B", "B", "B", "B", "B", "B", "B", "B", "B", "B", "B", "B", "Ta", "Ta", "Ta", "Ta", "Ta", "Ta", "Ta", "Ta", "Ta", "Al", "Al", "Al", "Al", "As", "As", "As", "Al", "As", "As", "As", "As", "Al", "As", "Al", "Al", "Al", "Al", "Al", "Al", "Al", "As", "As", "As", "As", "Al", "As", "Al", "As", "Al", "As", "Al", "As", "Al", "As", "Al", "As", "Al", "As", "Al", "As", "Al", "As", "Al", "As", "Al", "As", "Al", "As", "Al", "As", "Al", "As", "Al", "As", "Al", "As", "Al", "As", "Al", "As", "Al", "As", "Al", "As", "Al", "As", "Al", "As", "Al", "As", "Al", "As", "Al", "As", "Al", "As", "Al", "As", "Al", "As", "As", "As", "As", "As", "Al", "Al", "Al", "Al", "Al", "Al", "Al", "As", "As", "Al", "As", "As", "As", "Al", "As", "As", "As", "Al", "Al", "As", "Ta", "Ta", "Ta", "Ta", "Ta", "Ta", "Ta", "Ta", "Ta", "B", "B", "B", "B", "B", "B", "B", "B", "B", "B", "B", "B", "B", "B", "B", "B", "B", "B", "Ta", "Ta", "Ta", "Ta", "Ta", "Ta", "Ta", "Ta", "Ta", "B", "B", "B", "B", "B", "B", "B", "B", "B", "B", "B", "B", "B", "B", "B", "B", "B", "B", "Ta", "Ta", "Ta", "Ta", "Ta", "Ta", "Ta", "Ta", "Ta", "B", "B", "B", "B", "B", "B", "B", "B", "B", "B", "B", "B", "B", "B", "B", "B", "B", "B", "Ta", "Ta", "Ta", "Ta", "Ta", "Ta", "Ta", "Ta", "Ta", "B", "B", "B", "B", "B", "B", "B", "B", "B", "B", "B", "B", "B", "B", "B", "B", "B", "B"], "cartesian_positions_angstrom": [[1.422, 5.651, -16.842], [-1.28, 3.764, -16.844], [4.085, 7.544, -16.825], [-5.735, 4.4, -16.81], [5.876, 5.012, -16.808], [3.182, 3.113, -16.825], [-3.038, 6.293, -16.824], [-0.381, 8.176, -16.8], [0.52, 1.232, -16.79], [3.624, 5.316, -15.897], [0.977, 3.436, -15.892], [1.855, 7.86, -15.886], [-0.834, 5.976, -15.887], [-3.487, 4.081, -15.877], [-2.61, 8.463, -15.871], [-1.71, 1.56, -15.86], [-5.267, 6.616, -15.872], [0.068, 10.384, -15.825], [0.077, 4.708, -15.066], [4.526, 4.046, -15.037], [-4.381, 5.353, -15.038], [2.737, 6.587, -14.989], [-2.604, 2.821, -14.97], [0.956, 9.105, -14.952], [7.208, 5.993, -14.922], [1.851, 2.175, -14.943], [-1.705, 7.229, -14.941], [4.929, 6.262, -14.209], [0.532, 6.863, -14.201], [-0.381, 2.592, -14.178], [3.207, 8.785, -14.189], [2.312, 4.381, -14.161], [-2.147, 5.012, -14.153], [-3.94, 7.54, -14.143], [-6.576, 5.614, -14.102], [-1.314, 9.466, -14.106], [7.056, 6.319, -12.521], [-2.725, 2.642, -12.431], [-1.548, 7.323, -12.46], [1.747, 2.197, -12.447], [-4.304, 5.046, -12.416], [0.16, 4.826, -12.411], [4.351, 4.42, -12.342], [1.734, 8.035, -12.017], [0.223, 10.036, -11.9], [5.954, 7.232, -10.112], [-1.976, 7.013, -10.046], [-6.031, 7.245, -10.034], [4.103, 5.581, -10.103], [2.054, 6.946, -9.898], [-4.077, 5.744, -10.024], [0.015, 5.583, -9.99], [0.018, 11.489, -9.892], [-1.992, 8.487, -8.058], [2.017, 8.506, -8.017], [-2.03, 2.849, -8.012], [2.034, 2.883, -7.994], [-4.035, 4.268, -8.055], [4.061, 4.25, -8.035], [-0.004, 9.926, -8.017], [-0.008, 4.21, -7.987], [-4.014, 5.676, -6.021], [2.007, 7.095, -6.021], [0.0, 0.0, -6.021], [-2.007, 7.095, -6.021], [0.0, 5.676, -6.021], [-2.007, 1.419, -6.021], [4.014, 5.676, -6.021], [2.007, 1.419, -6.021], [-2.007, 8.514, -4.014], [-4.014, 4.257, -4.014], [2.007, 2.838, -4.014], [0.0, 9.934, -4.014], [2.007, 8.514, -4.014], [0.0, 4.257, -4.014], [-2.007, 2.838, -4.014], [4.014, 4.257, -4.014], [0.0, 0.0, -2.007], [-2.007, 7.095, -2.007], [4.014, 5.676, -2.007], [2.007, 1.419, -2.007], [-4.014, 5.676, -2.007], [2.007, 7.095, -2.007], [0.0, 5.676, -2.007], [-2.007, 1.419, -2.007], [2.007, 2.838, 0.0], [0.0, 9.934, 0.0], [-2.007, 2.838, 0.0], [4.014, 4.257, 0.0], [-2.007, 8.514, 0.0], [-4.014, 4.257, 0.0], [2.007, 8.514, 0.0], [0.0, 4.257, 0.0], [4.014, 5.676, 2.007], [2.007, 1.419, 2.007], [0.0, 5.676, 2.007], [-2.007, 1.419, 2.007], [0.0, 0.0, 2.007], [-2.007, 7.095, 2.007], [-4.014, 5.676, 2.007], [2.007, 7.095, 2.007], [-2.007, 2.838, 4.014], [4.014, 4.257, 4.014], [2.007, 8.514, 4.014], [0.0, 4.257, 4.014], [2.007, 2.838, 4.014], [0.0, 9.934, 4.014], [-2.007, 8.514, 4.014], [-4.014, 4.257, 4.014], [0.0, 5.676, 6.021], [-2.007, 1.419, 6.021], [-4.014, 5.676, 6.021], [2.007, 7.095, 6.021], [4.014, 5.676, 6.021], [2.007, 1.419, 6.021], [0.0, 0.0, 6.021], [-2.007, 7.095, 6.021], [-4.038, 4.2, 7.976], [4.03, 4.256, 8.028], [0.039, 4.23, 8.018], [-0.036, 9.951, 8.054], [-1.993, 2.892, 7.968], [1.946, 8.518, 8.035], [-2.0, 8.488, 8.037], [2.048, 2.824, 8.053], [3.99, 5.814, 9.937], [-3.94, 5.577, 9.97], [-0.069, 11.444, 10.011], [-1.938, 6.986, 9.974], [5.997, 7.233, 9.972], [0.078, 5.53, 10.095], [-5.96, 6.984, 10.019], [1.933, 7.107, 10.026], [4.167, 4.569, 11.962], [-2.548, 8.241, 11.994], [0.46, 4.327, 12.353], [-3.784, 4.736, 12.377], [-0.304, 10.88, 12.445], [-2.226, 2.112, 12.373], [-5.483, 7.266, 12.407], [1.521, 8.063, 12.406], [2.77, 3.765, 14.069], [-6.122, 4.949, 14.092], [5.476, 5.593, 14.07], [0.132, 1.841, 14.09], [-0.717, 8.78, 14.098], [3.67, 8.18, 14.093], [-1.631, 4.337, 14.126], [-3.407, 6.81, 14.157], [1.014, 6.204, 14.157], [-5.653, 7.183, 14.872], [-2.102, 2.136, 14.887], [-2.976, 9.062, 14.892], [3.242, 5.939, 14.905], [-1.184, 6.548, 14.913], [-0.316, 10.979, 14.991], [1.472, 8.443, 14.958], [-3.885, 4.637, 15.004], [0.574, 4.001, 15.0], [6.824, 6.565, 15.817], [4.146, 4.653, 15.792], [-4.786, 5.915, 15.816], [1.471, 2.734, 15.821], [-2.98, 3.381, 15.828], [-2.08, 7.812, 15.812], [0.576, 9.706, 15.83], [2.359, 7.179, 15.831], [-0.324, 5.275, 15.845], [-6.988, 6.237, 16.762], [-4.328, 8.12, 16.739], [4.594, 6.866, 16.739], [-1.656, 10.021, 16.764], [-0.774, 3.054, 16.772], [1.925, 4.958, 16.777], [0.128, 7.488, 16.776], [2.799, 9.381, 16.781], [-2.525, 5.596, 16.786], [-0.317, 5.279, 17.656], [-2.988, 3.385, 17.653], [2.369, 7.175, 17.648], [-2.096, 7.808, 17.644], [-4.78, 5.914, 17.646], [0.58, 9.696, 17.65], [4.144, 4.644, 17.635], [1.469, 2.751, 17.65], [6.819, 6.545, 17.648], [-1.203, 6.545, 18.544], [-3.876, 4.652, 18.538], [1.465, 8.436, 18.542], [-2.995, 9.066, 18.53], [-5.66, 7.176, 18.542], [-0.308, 10.965, 18.535], [3.262, 5.914, 18.534], [0.579, 4.012, 18.537], [-2.101, 2.124, 18.543], [-3.432, 6.863, 19.449], [-6.118, 4.962, 19.458], [-0.765, 8.747, 19.45], [2.812, 3.705, 19.455], [0.129, 1.812, 19.455], [5.478, 5.592, 19.449], [1.025, 6.226, 19.45], [-1.649, 4.33, 19.461], [3.699, 8.118, 19.455], [-1.205, 6.542, 20.34], [-3.878, 4.653, 20.339], [1.468, 8.432, 20.339], [-2.987, 9.065, 20.338], [-5.661, 7.172, 20.336], [-0.314, 10.954, 20.339], [3.253, 5.911, 20.336], [0.58, 4.019, 20.342], [-2.099, 2.125, 20.339], [-2.099, 7.802, 21.235], [-4.773, 5.908, 21.23], [0.575, 9.693, 21.232], [4.146, 4.651, 21.232], [1.474, 2.76, 21.23], [6.821, 6.54, 21.23], [2.36, 7.17, 21.232], [-0.31, 5.28, 21.237], [-2.988, 3.39, 21.233], [-4.323, 8.116, 22.123], [-6.996, 6.225, 22.108], [-1.651, 10.009, 22.121], [1.916, 4.964, 22.118], [-0.759, 3.07, 22.116], [4.591, 6.86, 22.114], [0.13, 7.485, 22.125], [-2.54, 5.601, 22.121], [2.811, 9.379, 22.118], [-2.089, 7.806, 23.043], [-4.77, 5.906, 23.034], [0.575, 9.69, 23.026], [4.143, 4.646, 23.028], [1.478, 2.76, 23.027], [6.823, 6.539, 23.028], [2.364, 7.176, 23.035], [-0.319, 5.28, 23.042], [-2.983, 3.393, 23.027], [-2.982, 9.063, 23.933], [-5.668, 7.17, 23.914], [-0.31, 10.949, 23.917], [3.255, 5.912, 23.921], [0.575, 4.021, 23.922], [-2.102, 2.13, 23.917], [1.466, 8.433, 23.922], [-1.204, 6.544, 23.945], [-3.88, 4.648, 23.922]]}}, {"contact_face": "(0001)", "contact_strains_percent": [3.4, -3.1], "area_angstrom2": 91.1, "formula": "Al56As60B88Ta55", "electron_barrier_eV": 0.22, "hole_barrier_eV": 1.78, "interface_energy_J_per_m2": 1.49, "k_mesh": [4, 2, 1], "largest_force_eV_per_angstrom": 0.315, "relaxation_settled": true, "thickest_mixed_layer_angstrom": 0.0, "contact_atoms": 143, "contact_atoms_over_3.6_angstrom_from_the_semiconductors": 115, "structure_from_the_learned_potential": {"lattice_angstrom": [[8.028, 0.0, 0.0], [0.0, 11.353, 0.0], [2.896, 1.345, 43.949]], "species": ["B", "B", "B", "B", "B", "B", "B", "B", "B", "B", "B", "B", "B", "B", "B", "B", "B", "B", "B", "B", "B", "B", "Ta", "Ta", "Ta", "Ta", "Ta", "Ta", "Ta", "Ta", "Ta", "Ta", "Ta", "As", "As", "As", "As", "As", "As", "Al", "Al", "Al", "Al", "As", "Al", "Al", "As", "As", "As", "Al", "Al", "Al", "Al", "As", "As", "Al", "Al", "As", "As", "Al", "As", "Al", "As", "Al", "As", "Al", "As", "Al", "As", "Al", "As", "Al", "As", "Al", "As", "Al", "As", "Al", "As", "Al", "As", "Al", "As", "Al", "As", "Al", "As", "Al", "As", "Al", "As", "Al", "As", "Al", "As", "Al", "As", "Al", "As", "Al", "As", "Al", "As", "Al", "As", "Al", "As", "Al", "As", "Al", "As", "Al", "As", "Al", "As", "As", "As", "As", "As", "Al", "Al", "Al", "Al", "Al", "Al", "Al", "As", "Al", "As", "As", "As", "As", "As", "Al", "As", "As", "Al", "Al", "Al", "Al", "Al", "Al", "Al", "As", "As", "As", "As", "As", "As", "Ta", "Ta", "Ta", "Ta", "Ta", "Ta", "Ta", "Ta", "Ta", "Ta", "Ta", "B", "B", "B", "B", "B", "B", "B", "B", "B", "B", "B", "B", "B", "B", "B", "B", "B", "B", "B", "B", "B", "B", "Ta", "Ta", "Ta", "Ta", "Ta", "Ta", "Ta", "Ta", "Ta", "Ta", "Ta", "B", "B", "B", "B", "B", "B", "B", "B", "B", "B", "B", "B", "B", "B", "B", "B", "B", "B", "B", "B", "B", "B", "Ta", "Ta", "Ta", "Ta", "Ta", "Ta", "Ta", "Ta", "Ta", "Ta", "Ta", "B", "B", "B", "B", "B", "B", "B", "B", "B", "B", "B", "B", "B", "B", "B", "B", "B", "B", "B", "B", "B", "B", "Ta", "Ta", "Ta", "Ta", "Ta", "Ta", "Ta", "Ta", "Ta", "Ta", "Ta"], "cartesian_positions_angstrom": [[3.926, 3.334, -16.089], [2.214, 3.684, -16.075], [4.429, 1.621, -16.068], [1.732, 5.407, -16.061], [0.025, 5.757, -16.056], [7.557, 7.464, -16.046], [3.178, 11.564, -16.042], [6.614, 10.919, -16.032], [6.127, 1.272, -16.034], [0.983, 2.286, -16.035], [7.334, 2.65, -16.029], [0.782, 8.875, -16.025], [5.366, 9.52, -16.023], [2.967, 6.802, -16.024], [0.285, 10.568, -16.019], [5.851, 7.818, -16.02], [3.669, 9.872, -16.018], [1.477, 0.569, -16.021], [5.148, 4.733, -16.019], [4.645, 6.444, -16.015], [6.838, 4.375, -16.009], [2.475, 8.52, -16.009], [2.727, 1.97, -14.609], [1.241, 7.115, -14.559], [7.102, 9.204, -14.528], [4.882, 11.241, -14.52], [3.438, 5.005, -14.52], [0.514, 4.057, -14.499], [5.622, 2.971, -14.482], [6.35, 6.144, -14.43], [7.803, 0.904, -14.37], [4.151, 8.177, -14.344], [1.99, 10.253, -14.316], [0.209, 5.862, -12.553], [3.661, 3.23, -12.508], [4.43, 6.186, -12.519], [7.489, 2.895, -12.444], [0.073, 10.27, -12.338], [3.957, 10.12, -12.338], [6.207, 8.074, -12.296], [5.494, 1.356, -12.3], [2.033, 8.234, -12.28], [1.589, 1.534, -12.29], [2.119, 7.313, -9.988], [0.121, 5.902, -10.043], [4.164, 5.964, -10.026], [6.181, 7.342, -9.938], [1.9, 1.184, -9.927], [5.852, 1.145, -9.909], [7.906, 11.202, -9.97], [3.875, 11.11, -9.948], [5.996, 2.836, -8.076], [2.002, 2.848, -8.068], [8.027, 4.273, -8.166], [4.019, 4.3, -8.167], [2.003, 8.54, -7.926], [6.049, 8.579, -7.9], [8.036, 9.901, -7.951], [3.998, 9.852, -7.921], [0.0, 0.0, -6.021], [6.021, 7.095, -6.021], [0.0, 5.676, -6.021], [6.021, 1.419, -6.021], [4.014, 0.0, -6.021], [2.007, 7.095, -6.021], [4.014, 5.676, -6.021], [2.007, 1.419, -6.021], [2.007, 2.838, -4.014], [0.0, 9.934, -4.014], [2.007, 8.514, -4.014], [0.0, 4.257, -4.014], [6.021, 2.838, -4.014], [4.014, 9.934, -4.014], [6.021, 8.514, -4.014], [4.014, 4.257, -4.014], [4.014, 5.676, -2.007], [2.007, 1.419, -2.007], [4.014, 0.0, -2.007], [2.007, 7.095, -2.007], [8.028, 5.676, -2.007], [6.021, 1.419, -2.007], [8.028, 0.0, -2.007], [6.021, 7.095, -2.007], [6.021, 8.514, 0.0], [4.014, 4.257, 0.0], [6.021, 2.838, 0.0], [4.014, 9.934, 0.0], [2.007, 8.514, 0.0], [0.0, 4.257, 0.0], [2.007, 2.838, 0.0], [0.0, 9.934, 0.0], [0.0, 0.0, 2.007], [6.021, 7.095, 2.007], [0.0, 5.676, 2.007], [6.021, 1.419, 2.007], [4.014, 0.0, 2.007], [2.007, 7.095, 2.007], [4.014, 5.676, 2.007], [2.007, 1.419, 2.007], [2.007, 2.838, 4.014], [0.0, 9.934, 4.014], [2.007, 8.514, 4.014], [0.0, 4.257, 4.014], [6.021, 2.838, 4.014], [4.014, 9.934, 4.014], [6.021, 8.514, 4.014], [4.014, 4.257, 4.014], [4.014, 5.676, 6.021], [2.007, 1.419, 6.021], [4.014, 0.0, 6.021], [2.007, 7.095, 6.021], [0.0, 5.676, 6.021], [6.021, 1.419, 6.021], [0.0, 0.0, 6.021], [6.021, 7.095, 6.021], [0.0, 9.88, 8.009], [0.036, 4.252, 8.021], [3.962, 9.923, 8.027], [4.019, 4.268, 8.05], [6.036, 2.873, 7.992], [5.98, 8.532, 8.002], [2.028, 2.825, 8.038], [1.999, 8.456, 8.062], [0.029, 11.36, 9.929], [4.025, 11.41, 9.964], [7.983, 5.703, 9.979], [6.045, 1.359, 9.925], [3.997, 5.658, 10.07], [6.007, 7.068, 9.997], [1.984, 1.434, 10.097], [2.002, 7.075, 10.171], [4.286, 9.946, 11.888], [7.681, 4.275, 11.928], [6.223, 8.51, 11.92], [3.919, 4.036, 11.958], [0.12, 10.041, 11.972], [5.905, 2.622, 11.963], [2.184, 8.714, 12.027], [1.707, 2.954, 12.045], [4.978, 10.094, 14.231], [0.262, 10.832, 14.261], [7.059, 4.573, 14.273], [4.216, 4.379, 14.308], [6.041, 1.591, 14.352], [6.309, 7.84, 14.382], [2.986, 0.597, 14.415], [1.106, 2.642, 14.471], [1.829, 5.708, 14.497], [2.362, 8.637, 14.496], [7.792, 1.274, 16.344], [4.174, 8.46, 16.374], [5.601, 3.332, 16.388], [4.852, 0.269, 16.38], [1.928, 10.51, 16.388], [7.021, 9.508, 16.393], [6.304, 6.346, 16.433], [0.536, 4.354, 16.45], [1.233, 7.401, 16.444], [2.711, 2.293, 16.455], [3.393, 5.365, 16.569], [3.652, 10.187, 17.94], [6.571, 11.234, 17.946], [1.467, 0.904, 17.955], [7.309, 2.961, 17.968], [0.723, 9.164, 17.951], [0.239, 10.883, 17.953], [7.531, 7.774, 17.961], [5.348, 9.846, 17.959], [6.097, 1.59, 17.975], [2.43, 8.809, 17.967], [5.85, 8.125, 17.973], [3.164, 0.548, 17.981], [2.93, 7.12, 17.994], [0.979, 2.607, 17.995], [4.407, 1.943, 17.994], [-0.002, 6.059, 18.0], [4.633, 6.753, 17.998], [6.821, 4.664, 18.005], [3.913, 3.644, 18.026], [2.204, 3.996, 18.031], [5.13, 5.027, 18.028], [1.695, 5.714, 18.053], [6.335, 6.41, 19.633], [3.417, 5.379, 19.657], [0.488, 4.33, 19.645], [7.056, 9.502, 19.61], [4.145, 8.478, 19.613], [1.216, 7.451, 19.622], [7.792, 1.239, 19.618], [4.876, 0.21, 19.615], [1.949, 10.528, 19.605], [5.615, 3.3, 19.649], [2.686, 2.263, 19.632], [5.12, 5.035, 21.299], [2.199, 3.998, 21.296], [7.309, 2.962, 21.298], [5.846, 8.134, 21.286], [2.925, 7.104, 21.29], [0.008, 6.07, 21.294], [6.575, 11.219, 21.285], [3.656, 10.192, 21.28], [0.734, 9.164, 21.285], [4.387, 1.929, 21.292], [1.468, 0.897, 21.285], [6.82, 4.684, 21.298], [3.9, 3.646, 21.295], [0.983, 2.611, 21.292], [7.548, 7.786, 21.289], [4.629, 6.753, 21.291], [1.708, 5.718, 21.294], [0.249, 10.872, 21.28], [5.36, 9.844, 21.284], [2.438, 8.815, 21.282], [6.09, 1.577, 21.29], [3.17, 0.548, 21.285], [6.333, 6.409, 22.947], [3.413, 5.378, 22.949], [0.495, 4.34, 22.947], [7.062, 9.503, 22.955], [4.142, 8.473, 22.942], [1.223, 7.444, 22.951], [7.794, 1.239, 22.942], [4.872, 0.209, 22.952], [1.953, 10.531, 22.941], [5.604, 3.306, 22.942], [2.683, 2.272, 22.951], [5.116, 5.034, 24.61], [2.198, 4.0, 24.604], [7.307, 2.967, 24.608], [5.844, 8.129, 24.606], [2.927, 7.101, 24.613], [0.008, 6.065, 24.606], [6.578, 11.225, 24.606], [3.653, 10.191, 24.606], [0.739, 9.163, 24.614], [4.388, 1.935, 24.603], [1.466, 0.901, 24.606], [6.819, 4.682, 24.611], [3.9, 3.651, 24.602], [0.98, 2.616, 24.61], [7.548, 7.781, 24.608], [4.629, 6.749, 24.611], [1.71, 5.718, 24.606], [0.254, 10.874, 24.607], [5.357, 9.842, 24.608], [2.44, 8.813, 24.611], [6.092, 1.585, 24.602], [3.168, 0.551, 24.606], [6.344, 6.416, 26.274], [3.4, 5.37, 26.274], [0.509, 4.344, 26.272], [7.057, 9.507, 26.273], [4.15, 8.48, 26.27], [1.213, 7.441, 26.28], [7.791, 1.231, 26.27], [4.873, 0.211, 26.266], [1.958, 10.541, 26.274], [5.596, 3.296, 26.258], [2.687, 2.27, 26.27]]}, "structure_relaxed_in_r2scan": {"lattice_angstrom": [[8.028, 0.0, 0.0], [0.0, 11.353, 0.0], [2.893, 1.341, 43.946]], "species": ["B", "B", "B", "B", "B", "B", "B", "B", "B", "B", "B", "B", "B", "B", "B", "B", "B", "B", "B", "B", "B", "B", "Ta", "Ta", "Ta", "Ta", "Ta", "Ta", "Ta", "Ta", "Ta", "Ta", "Ta", "As", "As", "As", "As", "As", "As", "Al", "Al", "Al", "Al", "As", "Al", "Al", "As", "As", "As", "Al", "Al", "Al", "Al", "As", "As", "Al", "Al", "As", "As", "Al", "As", "Al", "As", "Al", "As", "Al", "As", "Al", "As", "Al", "As", "Al", "As", "Al", "As", "Al", "As", "Al", "As", "Al", "As", "Al", "As", "Al", "As", "Al", "As", "Al", "As", "Al", "As", "Al", "As", "Al", "As", "Al", "As", "Al", "As", "Al", "As", "Al", "As", "Al", "As", "Al", "As", "Al", "As", "Al", "As", "Al", "As", "Al", "As", "As", "As", "As", "As", "Al", "Al", "Al", "Al", "Al", "Al", "Al", "As", "Al", "As", "As", "As", "As", "As", "Al", "As", "As", "Al", "Al", "Al", "Al", "Al", "Al", "Al", "As", "As", "As", "As", "As", "As", "Ta", "Ta", "Ta", "Ta", "Ta", "Ta", "Ta", "Ta", "Ta", "Ta", "Ta", "B", "B", "B", "B", "B", "B", "B", "B", "B", "B", "B", "B", "B", "B", "B", "B", "B", "B", "B", "B", "B", "B", "Ta", "Ta", "Ta", "Ta", "Ta", "Ta", "Ta", "Ta", "Ta", "Ta", "Ta", "B", "B", "B", "B", "B", "B", "B", "B", "B", "B", "B", "B", "B", "B", "B", "B", "B", "B", "B", "B", "B", "B", "Ta", "Ta", "Ta", "Ta", "Ta", "Ta", "Ta", "Ta", "Ta", "Ta", "Ta", "B", "B", "B", "B", "B", "B", "B", "B", "B", "B", "B", "B", "B", "B", "B", "B", "B", "B", "B", "B", "B", "B", "Ta", "Ta", "Ta", "Ta", "Ta", "Ta", "Ta", "Ta", "Ta", "Ta", "Ta"], "cartesian_positions_angstrom": [[3.931, 3.334, -16.09], [2.215, 3.672, -16.067], [4.439, 1.623, -16.059], [1.748, 5.414, -16.048], [0.038, 5.754, -16.058], [7.571, 7.469, -16.039], [3.18, 11.56, -16.039], [6.625, 10.927, -16.022], [6.14, 1.282, -16.015], [0.996, 2.278, -16.039], [7.346, 2.653, -16.048], [0.788, 8.876, -16.02], [5.377, 9.524, -16.017], [2.972, 6.81, -16.024], [0.292, 10.567, -16.034], [5.865, 7.819, -16.01], [3.681, 9.875, -16.031], [1.483, 0.568, -16.001], [5.159, 4.736, -16.015], [4.658, 6.445, -16.03], [6.848, 4.374, -16.008], [2.486, 8.525, -15.995], [2.737, 1.977, -14.586], [1.252, 7.123, -14.536], [7.107, 9.218, -14.521], [4.878, 11.238, -14.507], [3.465, 4.995, -14.51], [0.501, 4.058, -14.482], [5.627, 2.974, -14.469], [6.37, 6.152, -14.416], [7.816, 0.908, -14.343], [4.167, 8.18, -14.346], [1.996, 10.24, -14.318], [0.26, 5.819, -12.556], [3.651, 3.267, -12.482], [4.462, 6.175, -12.525], [7.435, 2.932, -12.416], [0.083, 10.308, -12.344], [3.964, 10.109, -12.315], [6.16, 8.087, -12.281], [5.499, 1.349, -12.323], [2.056, 8.278, -12.254], [1.55, 1.61, -12.291], [2.126, 7.285, -9.986], [0.125, 5.878, -10.065], [4.174, 5.94, -10.06], [6.19, 7.317, -9.928], [1.893, 1.21, -9.933], [5.843, 1.141, -9.924], [7.908, 11.198, -9.998], [3.858, 11.108, -9.972], [5.991, 2.827, -8.096], [1.999, 2.846, -8.078], [8.023, 4.276, -8.148], [4.017, 4.302, -8.153], [1.998, 8.532, -7.943], [6.044, 8.58, -7.914], [8.038, 9.91, -7.95], [3.992, 9.861, -7.917], [0.0, 0.0, -6.021], [6.021, 7.095, -6.021], [0.0, 5.676, -6.021], [6.021, 1.419, -6.021], [4.014, 0.0, -6.021], [2.007, 7.095, -6.021], [4.014, 5.676, -6.021], [2.007, 1.419, -6.021], [2.007, 2.838, -4.014], [0.0, 9.934, -4.014], [2.007, 8.514, -4.014], [0.0, 4.257, -4.014], [6.021, 2.838, -4.014], [4.014, 9.934, -4.014], [6.021, 8.514, -4.014], [4.014, 4.257, -4.014], [4.014, 5.676, -2.007], [2.007, 1.419, -2.007], [4.014, 0.0, -2.007], [2.007, 7.095, -2.007], [8.028, 5.676, -2.007], [6.021, 1.419, -2.007], [8.028, 0.0, -2.007], [6.021, 7.095, -2.007], [6.021, 8.514, 0.0], [4.014, 4.257, 0.0], [6.021, 2.838, 0.0], [4.014, 9.934, 0.0], [2.007, 8.514, 0.0], [0.0, 4.257, 0.0], [2.007, 2.838, 0.0], [0.0, 9.934, 0.0], [0.0, 0.0, 2.007], [6.021, 7.095, 2.007], [0.0, 5.676, 2.007], [6.021, 1.419, 2.007], [4.014, 0.0, 2.007], [2.007, 7.095, 2.007], [4.014, 5.676, 2.007], [2.007, 1.419, 2.007], [2.007, 2.838, 4.014], [0.0, 9.934, 4.014], [2.007, 8.514, 4.014], [0.0, 4.257, 4.014], [6.021, 2.838, 4.014], [4.014, 9.934, 4.014], [6.021, 8.514, 4.014], [4.014, 4.257, 4.014], [4.014, 5.676, 6.021], [2.007, 1.419, 6.021], [4.014, 0.0, 6.021], [2.007, 7.095, 6.021], [0.0, 5.676, 6.021], [6.021, 1.419, 6.021], [0.0, 0.0, 6.021], [6.021, 7.095, 6.021], [0.0, 9.889, 8.0], [0.027, 4.251, 8.004], [3.961, 9.933, 8.022], [4.009, 4.269, 8.039], [6.026, 2.871, 8.008], [5.978, 8.532, 8.018], [2.021, 2.825, 8.052], [1.998, 8.457, 8.074], [0.025, 11.362, 9.942], [4.01, 11.408, 9.983], [7.974, 5.68, 9.981], [6.036, 1.365, 9.931], [3.993, 5.628, 10.091], [5.996, 7.054, 9.981], [1.976, 1.458, 10.115], [1.994, 7.059, 10.154], [4.256, 9.91, 11.864], [7.676, 4.272, 11.919], [6.216, 8.487, 11.924], [3.914, 4.043, 11.988], [0.11, 10.017, 11.952], [5.888, 2.597, 12.01], [2.162, 8.679, 12.036], [1.711, 2.94, 12.123], [4.785, 10.098, 14.244], [0.152, 10.818, 14.273], [7.3, 5.052, 14.246], [4.378, 4.541, 14.307], [6.036, 1.638, 14.368], [6.163, 7.88, 14.358], [2.957, 0.651, 14.433], [1.066, 2.688, 14.515], [1.852, 5.763, 14.487], [2.303, 8.652, 14.501], [7.795, 1.255, 16.351], [4.166, 8.452, 16.371], [5.626, 3.323, 16.389], [4.839, 0.286, 16.357], [1.954, 10.51, 16.379], [7.011, 9.462, 16.391], [6.318, 6.381, 16.417], [0.556, 4.348, 16.457], [1.265, 7.403, 16.47], [2.7, 2.283, 16.474], [3.386, 5.376, 16.564], [3.66, 10.181, 17.95], [6.576, 11.22, 17.945], [1.481, 0.903, 17.966], [7.321, 2.953, 17.97], [0.724, 9.17, 17.96], [0.242, 10.871, 17.949], [7.537, 7.77, 17.981], [5.356, 9.843, 17.957], [6.109, 1.589, 17.976], [2.432, 8.807, 17.995], [5.857, 8.123, 18.002], [3.169, 0.541, 17.994], [2.939, 7.125, 18.018], [0.985, 2.595, 18.006], [4.426, 1.95, 17.98], [-0.001, 6.054, 18.011], [4.64, 6.75, 17.993], [6.83, 4.662, 18.0], [3.928, 3.651, 18.01], [2.217, 4.006, 18.033], [5.145, 5.033, 18.021], [1.7, 5.711, 18.066], [6.339, 6.397, 19.684], [3.416, 5.373, 19.676], [0.497, 4.317, 19.666], [7.062, 9.506, 19.652], [4.149, 8.47, 19.656], [1.226, 7.446, 19.671], [7.798, 1.228, 19.649], [4.876, 0.195, 19.646], [1.953, 10.531, 19.641], [5.62, 3.3, 19.666], [2.703, 2.276, 19.653], [5.124, 5.027, 21.309], [2.205, 3.998, 21.306], [7.315, 2.96, 21.297], [5.853, 8.13, 21.301], [2.929, 7.095, 21.302], [0.015, 6.064, 21.307], [6.58, 11.222, 21.297], [3.658, 10.189, 21.279], [0.741, 9.161, 21.296], [4.393, 1.923, 21.302], [1.476, 0.899, 21.281], [6.828, 4.677, 21.302], [3.909, 3.644, 21.3], [0.995, 2.614, 21.295], [7.554, 7.782, 21.3], [4.638, 6.75, 21.3], [1.718, 5.714, 21.316], [0.259, 10.874, 21.277], [5.367, 9.847, 21.289], [2.444, 8.813, 21.293], [6.1, 1.582, 21.287], [3.174, 0.545, 21.288], [6.333, 6.397, 22.957], [3.426, 5.38, 22.96], [0.507, 4.34, 22.954], [7.073, 9.507, 22.947], [4.148, 8.469, 22.939], [1.226, 7.436, 22.96], [7.8, 1.23, 22.943], [4.882, 0.216, 22.95], [1.96, 10.541, 22.953], [5.611, 3.312, 22.948], [2.688, 2.267, 22.953], [5.124, 5.029, 24.604], [2.207, 3.996, 24.605], [7.312, 2.958, 24.6], [5.854, 8.131, 24.603], [2.933, 7.1, 24.607], [0.011, 6.059, 24.609], [6.581, 11.219, 24.607], [3.656, 10.187, 24.597], [0.742, 9.158, 24.607], [4.396, 1.93, 24.614], [1.472, 0.898, 24.604], [6.826, 4.678, 24.599], [3.907, 3.648, 24.6], [0.988, 2.615, 24.605], [7.551, 7.781, 24.611], [4.638, 6.752, 24.602], [1.717, 5.715, 24.619], [0.257, 10.874, 24.608], [5.364, 9.842, 24.61], [2.449, 8.814, 24.605], [6.1, 1.582, 24.596], [3.178, 0.554, 24.608], [6.335, 6.41, 26.249], [3.422, 5.366, 26.242], [0.507, 4.346, 26.245], [7.064, 9.502, 26.238], [4.153, 8.481, 26.239], [1.233, 7.434, 26.253], [7.811, 1.247, 26.246], [4.877, 0.206, 26.239], [1.951, 10.525, 26.239], [5.609, 3.291, 26.231], [2.68, 2.268, 26.24]]}}], "notes_on_the_results": {"notes": ["in cell 2 the two interfaces together are rich in the semiconductor's anions, as the search could choose among a face's endings and add atoms; a real contact with fewer to draw on could have another barrier", "the chemical potentials given are in the middle of the range that the two crystals allow; the search could add or remove atoms at those, as if from a reservoir, and the interface energy includes what that gained; had the two crystals been their only source, with pure elements left over, the same cells would give about 2.5 J/m², or less if those elements reacted in turn"]}, "run_times": ["structure search with the learned potential PET-MAD, 6 runs (175 to 259 atoms): 947 to 1,296 s each on 16 vCPUs (AMD EPYC).", "r²SCAN relaxation in our DFT code, 2 runs (249 to 259 atoms): 390 to 603 s each on 16 vCPUs (AMD EPYC).", "r²SCAN single point in our DFT code (249 atoms): 674 s on 60 vCPUs (AMD EPYC).", "r²SCAN single point in our DFT code (259 atoms): 129 s on 60 vCPUs (Intel Xeon)."]}